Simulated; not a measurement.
{"formula": "Ba2SeS6", "space_group": "P-1", "property": "band gap under pressure", "method": {"name": "r²SCAN+rVV10, from cells of slightly less and more volume with the shape and atoms relaxed, at 0 K", "program": "dft", "known_error": "In our tests of r²SCAN on nine mostly stiff crystals without moments, the gap's dE/d ln V was on average 1.0 eV from the measured one and its dE/dP 7 meV per GPa, though a soft crystal's error per GPa can be many times that."}, "notes": ["The remaining notes are on the crystal's structure and ground state.", "The gap in r²SCAN+rVV10 is typically 20 to 30% too narrow, by our tests."], "caution": "Some of these results are doubtful; see the notes after them.", "values": {"gap_slope_with_pressure_meV_per_GPa": -11.6, "gap_slope_with_log_volume_eV": 0.34, "least_direct_gap_slope_with_log_volume_eV": -0.2, "hydrostatic_bulk_modulus_GPa": 29.2}, "structure": {"cell": {"a": 6.223, "b": 8.821, "c": 9.433, "alpha": 76.45, "beta": 87.3, "gamma": 80.09}, "sites": [["Ba", "2i", 0.2417, 0.2675, 0.0416], ["Ba", "2i", 0.2467, 0.7614, 0.5651], ["Se", "2i", 0.3657, 0.8537, 0.1842], ["S", "2i", 0.0192, 0.5, 0.2444], ["S", "2i", 0.1949, 0.8667, 0.9771], ["S", "2i", 0.2428, 0.2635, 0.5337], ["S", "2i", 0.2654, 0.1131, 0.3908], ["S", "2i", 0.2657, 0.4841, 0.3862], ["S", "2i", 0.2954, 0.6598, 0.905]], "relaxed_in": "r²SCAN+rVV10", "starting_structure": "a calculated one from the Alexandria database"}, "ground_state": {"method": "r²SCAN+rVV10", "program": "dft", "energy_above_hull_meV_per_atom": 109, "band_gap_eV": 1.27, "magnetic_order": "none"}, "notes_on_the_results": {"notes": ["With 2% less and more volume (steps of 0.02 in ln V), and the shape and atoms relaxed, the pressure changes by +0.62 and −0.55 GPa, which is a bulk modulus of 29.2 GPa. Each 1% of volume changes a by 0.34%, b by 0.38% and c by 0.25%, and the angles too.", "The r²SCAN+rVV10 gap changes by −7 meV when squeezed and by +7 meV when stretched, so dE/d ln V is 0.34 eV and dE/dP is −11.6 meV per GPa.", "The least direct gap changes by +4 meV when squeezed and by −4 meV when stretched, so its dE/d ln V is −0.20 eV and its dE/dP is 6.9 meV per GPa.", "A slope of under 1 eV in the volume is within the method's error, so even its sign is unsure."]}, "run_times": {"this_property": ["r²SCAN+rVV10 relaxation in a fixed cell, 11 runs (18 atoms, 90 k-points): from 25 s (4 steps) to 53 s (6 steps) on 16 vCPUs (AMD EPYC), summing to 7.0 min.", "r²SCAN+rVV10 single point with band energies, 3 runs (18 atoms, 24 k-points, bands at 83 k-points): 17 to 22 s each on 16 vCPUs, summing to 58 s.", "Together these used 2.1 vCPU-hours."]}}